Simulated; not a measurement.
{"formula": "ZnSnAsP", "space_group": "Cc", "property": "Pockels effect", "method": {"name": "r²SCAN perturbation theory for χ⁽²⁾, the Raman tensors, the Born charges and the vibrations at Γ, in a clamped cell at 0 K and at low optical frequency", "program": "The DFT code, with our own scripts for combining those by Veithen, Gonze and Ghosez's formula", "known_error": "In our tests on three crystals whose gaps in r²SCAN are under 1.5 eV, CdSe's r was 0.9 times the measured one, GaAs's 1.4 times, and CuCl's had the wrong sign."}, "notes": ["r is in Voigt's notation, with x along a, y along b and z normal to both. Symmetry gives the entries that aren't listed, and all change sign in the inverted crystal.", "Each largest value is over all polarisations of the light and directions of the field. The field's sense, which isn't given, is the one that makes r positive, and its parts' signs follow that.", "A field E changes the refractive index n by −n³rE/2.", "The electrons' and the ions' parts are given for the six largest entries only.", "The values leave out spin–orbit coupling."], "values": {"largest_r_pm_per_V": 3.8, "largest_n3r_pm_per_V": 161, "largest_n3r_over_the_permittivity_along_the_field_pm_per_V": 11.2, "of_the_largest_r": {"light_polarised": "at θ = 58° from z and φ = 180° from x", "field": "at θ = 57° from z and φ = 180° from x", "electrons_part_pm_per_V": 5.09, "ions_part_pm_per_V": -1.29, "clamped_permittivity_along_the_field": 14.4, "vibrations_that_give_most": [{"frequency_cm-1": 309, "part_pm_per_V": -0.81, "kinetic_energy": "86% on P and 10% on Sn"}, {"frequency_cm-1": 334, "part_pm_per_V": -0.41, "kinetic_energy": "85% on P and 11% on Sn"}, {"frequency_cm-1": 209, "part_pm_per_V": 0.33, "kinetic_energy": "75% on As and 15% on Sn"}]}, "r_pm_per_V": {"r23": -3.16, "r13": 3.05, "r42": -3.04, "r51": 2.96, "r11": -0.72, "r33": -0.14, "r62": -0.09, "r53": 0.07, "r31": 0.03, "r21": 0.01}, "electrons_parts_pm_per_V": {"r23": -3.93, "r13": 3.88, "r42": -3.91, "r51": 3.84, "r11": -0.98, "r33": -0.1}, "ions_parts_pm_per_V": {"r23": 0.77, "r13": -0.83, "r42": 0.86, "r51": -0.87, "r11": 0.26, "r33": -0.03}, "refractive_indices_for_light_polarised": {"at θ = 49° from z and φ = 0° from x": 3.415, "along b": 3.45, "at θ = 41° from z and φ = 180° from x": 3.493}}, "structure": {"cell": {"a": 8.142, "b": 8.142, "c": 7.057, "beta": 125.21}, "sites": [["Zn", "4a", 0, 0.1351, 0], ["Sn", "4a", 0.0123, 0.3784, 0.5003], ["As", "4a", 0.1202, 0.1117, 0.7502], ["P", "4a", 0.1429, 0.3656, 0.2503]], "relaxed_in": "r²SCAN", "starting_structure": "a calculated one from the Open Quantum Materials Database"}, "ground_state": {"method": "r²SCAN", "program": "dft", "energy_above_hull_meV_per_atom": 2, "magnetic_order": "none"}, "notes_on_the_results": {"notes": ["The electrons' response keeps r²SCAN's own gap, which is about 0.8 eV on its k-mesh, though a mesh can miss the band edges. The cell is clamped, as above its acoustic resonances, so the part that a piezoelectric strain adds is left out.", "The product n³r is largest for about the same light and field as r.", "The ratio of n³r to the clamped permittivity along the field is largest for about the same light and field as r.", "The remaining notes are on the crystal's structure and ground state.", "At its size, the gap in r²SCAN is typically 20 to 40% too narrow, by our tests, and can be under half the real one."]}, "run_times": {"this_property": ["r²SCAN DFPT Raman tensors and χ⁽²⁾ with their ground state (8 atoms, 4×4×4 k-mesh, 8×8×8 k-mesh for the density and further k-points of its own for the field's response): 27 min on 16 vCPUs (AMD EPYC).", "r²SCAN DFPT Γ-point phonons, permittivity and Born charges with their ground state (8 atoms, 200 k-points, further k-points of its own for the field's response): 3.6 min on 16 vCPUs (AMD EPYC).", "Together these used 8.2 vCPU-hours."]}}